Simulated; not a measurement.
{"formula": "TiRhPtCu", "space_group": "Pmmm", "property": "plasma frequency and Fermi velocity", "method": {"name": "r²SCAN", "program": "The DFT code and BoltzTraP2 26.3.1", "known_error": "In our tests on 28 metals, its plasma frequencies missed the measured ones by 13% in the median and were mostly too high, most of all in the magnets Fe and FeSn, at 1.7 and 2.6 times the measured."}, "notes": ["BoltzTraP2 interpolated the bands from 588 irreducible k-points. The sums over the Fermi surface are at 300 K, without spin–orbit coupling. The plasma frequency is Drude's, unscreened. All electrons are taken to have one mean free path λ, which isn't calculated. Correlations that make electrons heavier are left out."], "values": {"plasma_frequency_eV": 2.93, "rms_fermi_velocity_1e5_m_per_s": 5.11, "resistivity_times_mean_free_path_1e-16_ohm_m2": 32.1, "lowest_plasma_frequency_eV": 2.59, "highest_plasma_frequency_eV": 3.28, "resistivity_times_mean_free_path_along_best_axis_1e-16_ohm_m2": 27.1, "resistivity_times_mean_free_path_along_worst_axis_1e-16_ohm_m2": 35.6}, "structure": {"cell": {"a": 3.523, "b": 3.874, "c": 4.044}, "sites": [["Ti", "1a", 0, 0, 0], ["Rh", "1f", 0.5, 0.5, 0], ["Pt", "1d", 0.5, 0, 0.5], ["Cu", "1g", 0, 0.5, 0.5]], "relaxed_in": "r²SCAN", "starting_structure": "a calculated one from the Alexandria database"}, "ground_state": {"method": "r²SCAN", "program": "dft", "energy_above_hull_meV_per_atom": 0, "magnetic_order": "none"}, "notes_on_the_results": {"notes": ["The plasma frequency is 3.28 eV along c, 2.87 along b and 2.59 along a, with a root mean square of 2.93. On their own k-mesh, these sums have 0.17 states per eV and atom at the Fermi level.", "The resistivity times λ is 27.1 × 10⁻¹⁶ Ω m² along c, 35.0 along a and 35.6 along b, with a harmonic mean of 32.1."]}, "run_times": {"this_property": ["r²SCAN single point with band energies, 3 runs (4 atoms, 784 k-points): from 11 s (bands at 225 k-points) to 20 s (bands at 320 k-points) on 4 vCPUs (AMD EPYC), summing to 47 s.", "BoltzTraP2, band interpolation and Boltzmann transport, 2 runs (4 atoms, 5 bands): 11 s (225 irreducible k-points) and 12 s (588 irreducible k-points) on 4 vCPUs (AMD EPYC).", "Together these used 4.7 vCPU-minutes."]}}